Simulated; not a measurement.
{"material": "amorphous Si₄₀Al₃₈Hf₂₂ oxide", "family": "amorphous high-κ oxides", "design": {"base": "Al", "second": "Si", "second_percent": 40, "third": "Hf", "third_percent": 22, "fourth": null, "fourth_percent": 0, "nitrogen": 0}, "nominal_atomic_percent": {"Al": 13.52, "Hf": 7.83, "O": 64.41, "Si": 14.23}, "method": "One cell of this glass, which learned potentials quenched from the melt and DFT then relaxed. One cell's values scatter about the glass's. Springs kept the hot anions from pairing. So fast a quench leaves more disorder than a real glass has, and the composition may really crystallise or unmix. VASP then calculated the cells in r²SCAN+rVV10 at one k-point, without spin. A cell counts as relaxed if no force is over 0.15 eV/Å. A learned potential proposes how the ions follow a strain or a field, and directions in which it slides are pinned. That can leave one cell's modulus a fifth too high. The moduli are Voigt's averages, an upper bound. Neighbours are counted within 1.32 times the cation's usual distance to its three nearest anions, and their means are over the cations. The mean bond length averages each kind of bond's median. The formation energy is from the elements' crystals and molecules, whose runs had their own cutoff and k-meshes, with no correction. The electrons' responses are plain r²SCAN's. The spectrum is of independent electrons on a finer mesh, with the empty bands raised by HSE06's shift. Tauc's line is fitted where α is 30,000 to 200,000 per cm, and no gap is given where it ends well below the cells' lowest transitions. The index is at 633 nm, from ε∞ in a finite field, with that spectrum's dispersion.", "check_against_measurements": {"summary": "Against measurements on dense films and bulk glasses of oxides and oxynitrides, this method's mean error, and its root-mean-square error in a change, were: density 1% low and 5% (45 cases); Young's modulus 18% low and 21% (29 cases); index 1% high and 3% (34 cases); dielectric constant κ 3% low and 37% (76 cases); Tauc gap 13% low and 23% (31 cases, and 1 with no value). Over amorphous materials of all sorts, they were 1% high and 2% for 50 bond lengths, and 1% high and 13% for 53 coordination numbers. No formation energy or thermal conductivity was compared.", "properties": {"density": {"bar": "met", "least_change_taken_as_resolved": "12%"}, "Young's modulus": {"bar": "missed, with an error in a change of 21% (23% among films), against a bar of 11% and 64% for predicting no change", "least_change_taken_as_resolved": "26%"}, "refractive index": {"bar": "missed, with an error in a change of 4.1% among films, against a bar of 3.5% and 19% for predicting no change", "least_change_taken_as_resolved": "7%"}, "dielectric constant κ": {"bar": "missed, with an error in a change of 37% (45% among films), against a bar of 15% and 90% for predicting no change", "least_change_taken_as_resolved": "57%"}, "Tauc gap": {"bar": "missed, with an error in a change of 23%, against a bar of 9% and 39% for predicting no change", "least_change_taken_as_resolved": "26%"}, "mean bond length": {"bar": "missed, with an error in a change of 2.7% among films, against a bar of 2% and 22% for predicting no change", "least_change_taken_as_resolved": "4%"}, "mean coordination number": {"bar": "missed, with an error in a change of 13% (15% among films), against a bar of 10% and 69% for predicting no change", "least_change_taken_as_resolved": "17%"}}}, "atoms_in_the_cell": {"Al": 14, "Hf": 8, "O": 65, "Si": 14}, "density_g_per_cm3": 4.399, "youngs_modulus_gpa": 98.996, "mean_coordination": 4.639, "mean_bond_length_angstrom": 1.83, "formation_energy_ev_per_atom": -3.167, "static_dielectric_constant": 8.489, "refractive_index": 1.717, "tauc_gap_ev": 6.174, "bulk_modulus_gpa": 51.354, "shear_modulus_gpa": 41.993, "electronic_dielectric_constant": 2.897, "hse06_gap_between_levels_at_gamma_ev": 5.74, "failures": [], "structure_from_the_learned_potential": {"cubic_cell_side_angstrom": 10.764, "positions_angstrom": {"Al": [[3.324, 0.763, 0.107], [2.357, 9.891, 5.584], [0.768, 2.132, 9.249], [6.72, 9.8, 9.253], [4.21, 0.254, 7.982], [8.996, 6.108, 3.885], [9.754, 3.81, 1.551], [6.411, 7.075, 9.328], [7.595, 4.32, 7.649], [5.244, 6.357, 3.852], [8.456, 1.666, 10.698], [9.266, 0.231, 8.59], [0.708, 4.346, 3.985], [8.215, 1.918, 3.224]], "Hf": [[3.562, 8.939, 2.541], [3.679, 8.065, 9.756], [2.897, 1.408, 3.194], [9.503, 9.326, 5.712], [5.905, 8.872, 6.642], [7.175, 7.419, 1.892], [10.197, 8.592, 2.511], [0.416, 7.445, 8.473]], "O": [[7.172, 6.435, 3.637], [2.303, 6.33, 8.729], [0.432, 3.539, 5.619], [1.977, 8.171, 5.654], [5.289, 6.427, 1.962], [7.544, 5.527, 9.007], [5.002, 1.338, 0.031], [1.058, 1.74, 7.557], [3.182, 10.274, 4.085], [5.899, 10.517, 7.87], [1.307, 5.88, 4.438], [9.936, 4.591, 3.124], [6.499, 2.986, 7.666], [9.565, 1.817, 4.354], [4.917, 6.209, 10.238], [5.22, 7.061, 5.544], [4.739, 2.163, 3.159], [2.001, 3.549, 3.078], [3.553, 7.18, 3.721], [5.381, 3.943, 1.244], [3.261, 10.677, 1.636], [0.158, 9.54, 0.876], [4.78, 3.628, 9.554], [9.819, 1.702, 9.519], [1.684, 8.681, 9.596], [8.0, 9.18, 2.337], [2.815, 2.301, 1.07], [9.159, 6.906, 2.062], [7.184, 3.323, 3.218], [10.209, 8.061, 6.968], [9.637, 7.75, 4.334], [7.073, 0.608, 3.373], [7.15, 2.727, 10.441], [4.04, 1.952, 7.707], [1.496, 0.679, 10.174], [9.738, 10.168, 3.728], [7.614, 7.083, 10.727], [4.598, 4.7, 7.213], [6.942, 5.535, 6.574], [0.404, 5.464, 7.487], [3.681, 10.272, 9.496], [7.961, 0.087, 9.882], [2.401, 3.98, 7.004], [5.686, 8.651, 10.109], [7.199, 9.299, 5.071], [0.939, 0.998, 3.001], [0.587, 3.743, 0.928], [9.375, 5.405, 5.449], [9.221, 3.758, 7.502], [3.799, 9.864, 6.696], [3.311, 7.992, 0.825], [8.799, 4.685, 0.432], [0.598, 10.565, 5.462], [2.457, 1.833, 5.24], [4.965, 4.657, 3.909], [1.454, 3.746, 9.353], [9.013, 2.121, 1.578], [5.147, 7.186, 7.927], [10.422, 9.775, 9.057], [5.649, 8.945, 2.94], [1.425, 8.241, 3.063], [3.022, 5.01, 1.046], [8.814, 10.662, 6.985], [9.979, 6.614, 9.729], [7.237, 8.42, 8.14]], "Si": [[5.439, 5.982, 6.77], [4.954, 3.265, 7.953], [10.681, 0.675, 4.152], [0.771, 9.933, 10.217], [5.598, 2.802, 10.685], [6.972, 9.813, 3.479], [1.718, 2.633, 6.397], [10.153, 4.564, 6.502], [4.57, 5.447, 0.862], [2.004, 7.28, 4.315], [1.795, 4.841, 8.236], [8.634, 5.879, 10.203], [2.09, 3.697, 1.426], [5.61, 3.48, 3.063]]}}, "structure_relaxed_by_dft": {"cubic_cell_side_angstrom": 10.693, "positions_angstrom": {"Al": [[3.353, 0.72, 0.116], [2.31, 9.87, 5.574], [0.793, 2.215, 9.289], [6.669, 9.755, 9.252], [4.177, 0.268, 7.942], [8.91, 6.064, 3.805], [9.743, 3.731, 1.493], [6.41, 7.041, 9.28], [7.551, 4.289, 7.588], [5.195, 6.342, 3.861], [8.409, 1.658, 10.638], [9.227, 0.29, 8.499], [0.72, 4.308, 3.962], [8.136, 1.927, 3.222]], "Hf": [[3.466, 8.792, 2.492], [3.663, 7.982, 9.636], [2.895, 1.332, 3.176], [9.345, 9.28, 5.65], [5.845, 8.86, 6.618], [7.058, 7.384, 1.826], [10.094, 8.526, 2.464], [0.44, 7.462, 8.271]], "O": [[7.085, 6.423, 3.593], [2.374, 6.361, 8.543], [0.426, 3.464, 5.564], [1.879, 8.136, 5.735], [5.176, 6.389, 1.974], [7.542, 5.515, 8.916], [5.06, 1.247, 0.101], [1.049, 1.762, 7.581], [3.142, 10.14, 4.06], [5.863, 10.489, 7.866], [1.287, 5.822, 4.505], [9.942, 4.571, 3.019], [6.441, 2.967, 7.64], [9.472, 1.817, 4.351], [4.94, 6.125, 10.165], [5.181, 7.065, 5.545], [4.707, 2.139, 3.241], [1.988, 3.515, 3.033], [3.495, 7.13, 3.789], [5.318, 3.901, 1.308], [3.225, 10.551, 1.628], [0.185, 9.442, 0.827], [4.714, 3.548, 9.576], [9.773, 1.732, 9.479], [1.711, 8.653, 9.447], [7.922, 9.123, 2.285], [2.911, 2.25, 1.076], [9.053, 6.84, 2.028], [7.136, 3.349, 3.239], [9.913, 7.961, 6.915], [9.571, 7.691, 4.284], [6.982, 0.626, 3.315], [7.125, 2.755, 10.408], [3.972, 1.959, 7.683], [1.529, 0.695, 10.12], [9.644, 10.112, 3.662], [7.646, 7.052, 10.633], [4.543, 4.724, 7.307], [6.864, 5.486, 6.514], [0.435, 5.461, 7.357], [3.693, 10.184, 9.448], [7.945, 0.095, 9.829], [2.412, 3.967, 6.848], [5.683, 8.578, 10.138], [7.122, 9.257, 5.014], [0.924, 1.01, 2.97], [0.611, 3.436, 0.804], [9.277, 5.296, 5.344], [9.182, 3.741, 7.467], [3.784, 9.804, 6.655], [3.231, 7.846, 0.776], [8.882, 4.64, 0.336], [0.548, 10.491, 5.431], [2.428, 1.702, 5.242], [4.901, 4.645, 3.971], [1.551, 3.813, 9.244], [8.942, 2.094, 1.59], [5.096, 7.192, 7.913], [10.389, 9.746, 8.919], [5.573, 8.866, 2.887], [1.386, 8.168, 3.092], [2.958, 4.955, 0.997], [8.715, 10.661, 6.91], [10.009, 6.622, 9.601], [7.178, 8.397, 8.101]], "Si": [[5.381, 5.974, 6.764], [4.904, 3.251, 7.966], [10.587, 0.679, 4.119], [0.795, 9.882, 10.106], [5.576, 2.749, 10.693], [6.883, 9.758, 3.417], [1.706, 2.58, 6.366], [10.091, 4.521, 6.423], [4.51, 5.394, 0.853], [1.946, 7.24, 4.38], [1.857, 4.866, 8.083], [8.675, 5.867, 10.082], [2.096, 3.602, 1.384], [5.553, 3.473, 3.119]]}}, "run_times": ["melt and quench on the learned potential PET-MAD-S 1.6 (with VASP's single points, to correct its pressure), 6 runs (101 to 104 atoms): 3,355 to 7,280 s each on 4 vCPUs (AMD EPYC, Intel Xeon).", "r²SCAN+rVV10 relaxation in VASP, 6 runs (101 to 104 atoms): 365 to 781 s each on 16 vCPUs (AMD EPYC, Intel Xeon).", "r²SCAN response to a field in VASP, 4 runs (101 to 104 atoms): 1,263 to 2,077 s each on 16 vCPUs (AMD EPYC, Intel Xeon).", "r²SCAN+rVV10 force constants in VASP, 4 runs (101 to 104 atoms): 542 to 841 s each on 16 vCPUs (AMD EPYC).", "r²SCAN+rVV10 elastic constants in VASP, 6 runs (101 to 104 atoms): 840 to 1,162 s each on 16 vCPUs (AMD EPYC).", "HSE06 levels in VASP, 4 runs (101 to 104 atoms): 128 to 267 s each on 16 vCPUs (AMD EPYC).", "r²SCAN optical spectrum in VASP, 4 runs (101 to 104 atoms): 474 to 806 s each on 16 vCPUs (AMD EPYC).", "r²SCAN response to a field in VASP (again, by damped steps, as the Born charges had missed their sum rule) (104 atoms): 2,233 s on 16 vCPUs (AMD EPYC)."]}